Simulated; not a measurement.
{"formula": "C3H7ClOSn", "space_group": "P2_1/c", "property": "electric field gradients and quadrupole couplings", "method": {"name": "r²SCAN+rVV10", "program": "dft", "known_error": "In our tests on 74 crystals, 83 quadrupole couplings of various elements lay typically 10% from the measured ones, and within 25% four times in five, though small ones can be far off."}, "notes": ["The gradients are for atoms at rest. Vzz is the tensor's principal value of largest size. A coupling is the size of eQVzz/h, for the isotope's tabulated quadrupole moment Q (Stone, IAEA, INDC(NDS)-0833, 2021). A site's number counts its element's sites in the structure's order.", "Spin–orbit coupling is left out, which can move the gradients at and beside Sn. In our tests it moved some heavy elements' by next to nothing, and Bi's in Bi₂Se₃ by over half.", "Our tests had no ²H. Where water or a CH₃, NH₃ or NH₄ group turns, a measured coupling is an average, and can be far smaller.", "The remaining notes are on the crystal's structure and ground state.", "In a crystal of molecules, the gap in r²SCAN+rVV10 was typically 35 to 45% narrower than by G₀W₀ in our tests."], "caution": "Some of these results are doubtful; see the notes after them.", "structure": {"cell": {"a": 8.994, "b": 10.096, "c": 6.545, "beta": 105.2}, "sites": [["Sn", "4e", 0.0273, 0.1063, 0.3011], ["H", "4e", 0.2879, 0.0773, 0.8975], ["H", "4e", 0.303, 0.2463, 0.6279], ["H", "4e", 0.3237, 0.6598, 0.3357], ["H", "4e", 0.3652, 0.6226, 0.0914], ["H", "4e", 0.3689, 0.1227, 0.4774], ["H", "4e", 0.4826, 0.1671, 0.7307], ["H", "4e", 0.4941, 0.5725, 0.3336], ["C", "4e", 0.2885, 0.0455, 0.7378], ["C", "4e", 0.3642, 0.152, 0.6366], ["C", "4e", 0.3727, 0.5856, 0.2506], ["O", "4e", 0.1295, 0.03, 0.6212], ["Cl", "4e", 0.1753, 0.5742, 0.6635]], "relaxed_in": "r²SCAN+rVV10", "starting_structure": "a measured one from the Crystallography Open Database"}, "values": {"sites": {"Sn": {"Vzz_1e21_V_per_m2": -23.8, "asymmetry": 0.26}, "H1": {"Vzz_1e21_V_per_m2": 2.64, "asymmetry": 0.06, "isotope": "2H", "quadrupole_coupling_size_MHz": 0.182, "highest_NQR_line_MHz": 0.14}, "H2": {"Vzz_1e21_V_per_m2": 2.78, "asymmetry": 0.02, "isotope": "2H", "quadrupole_coupling_size_MHz": 0.192, "highest_NQR_line_MHz": 0.145}, "H3": {"Vzz_1e21_V_per_m2": 2.77, "asymmetry": 0.04, "isotope": "2H", "quadrupole_coupling_size_MHz": 0.191, "highest_NQR_line_MHz": 0.145}, "H4": {"Vzz_1e21_V_per_m2": 2.76, "asymmetry": 0.03, "isotope": "2H", "quadrupole_coupling_size_MHz": 0.191, "highest_NQR_line_MHz": 0.144}, "H5": {"Vzz_1e21_V_per_m2": 2.74, "asymmetry": 0.01, "isotope": "2H", "quadrupole_coupling_size_MHz": 0.189, "highest_NQR_line_MHz": 0.142}, "H6": {"Vzz_1e21_V_per_m2": 2.77, "asymmetry": 0.03, "isotope": "2H", "quadrupole_coupling_size_MHz": 0.191, "highest_NQR_line_MHz": 0.145}, "H7": {"Vzz_1e21_V_per_m2": 2.8, "asymmetry": 0.03, "isotope": "2H", "quadrupole_coupling_size_MHz": 0.193, "highest_NQR_line_MHz": 0.147}, "C1": {"Vzz_1e21_V_per_m2": 4.23, "asymmetry": 0.18}, "C2": {"Vzz_1e21_V_per_m2": 0.37, "asymmetry": 0.67}, "C3": {"Vzz_1e21_V_per_m2": 0.46, "asymmetry": 0.35}, "O": {"Vzz_1e21_V_per_m2": 13.4, "asymmetry": 0.92, "isotope": "17O", "quadrupole_coupling_size_MHz": 8.31, "highest_NQR_line_MHz": 2.23}, "Cl": {"Vzz_1e21_V_per_m2": 9.07, "asymmetry": 0.36, "Vzz_axis": "towards a neighbouring Sn", "isotope": "35Cl", "quadrupole_coupling_size_MHz": 17.9, "highest_NQR_line_MHz": 9.15}}}, "ground_state": {"method": "r²SCAN+rVV10", "program": "dft", "energy_above_hull_meV_per_atom": 80, "magnetic_order": "none"}, "notes_on_the_results": {"notes": ["By Löwdin's projections, Cl's p orbital along the axis of Vzz holds 1.70 electrons, and the two across it 1.90 each on average. These counts move charge from anions to cations, so they compare only between sites with like neighbours, and to about 0.03 electron. In our tests an imbalance of under 0.2 electron followed the gradient poorly.", "Where the asymmetry is near 1, Vzz's sign and axis say little."]}, "run_times": {"this_property": ["r²SCAN+rVV10 single point with electric field gradients (52 atoms, 72 k-points): 11 s on 16 vCPUs (AMD EPYC).", "r²SCAN+rVV10 single point (52 atoms, 72 k-points): 47 s on 16 vCPUs (Intel Xeon).", "Together these used 15 vCPU-minutes."]}}